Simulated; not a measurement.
{"property": "migration barrier, by several methods", "host": "TiO2", "host_structure": "rutile", "defect": "interstitial Au", "charge": 1, "unpaired_electrons": 0, "definition": "The highest point of the lowest path that was found on which the guest can travel without end in at least one direction, counted from the defect's lowest form (a form is a relaxed local minimum), at a fixed charge and spin. As for diffusion in equilibrium, the path needn't pass through that form, though a guest that starts there has to get out of it first. The guest may take a host atom's site while that atom stays beside it (within 3.3 Å for the lowest form, unless the path has a lower one, and about 4.5 Å on the way, or 0.3 Å more in the larger cell). It leaves out the energy to form the defect, and any trapping at others. That path is r²SCAN's, for travel along [0 0 1]. A rough first look in r²SCAN tried the charges +3, +1 and −1, and set aside −1, for which it had no lowest form that held its carriers. This one was taken as the lowest of the rest over part of the gap. It needn't be the stable one at a given Fermi level.", "in_every_method": "The structures are r²SCAN's, in fixed supercells on the host's r²SCAN lattice, and the other methods' values are at those. A method shares the doubts of those that it builds on. There is no zero-point, thermal or spin–orbit term, and the two functionals have no added dispersion term. The values are for supercells with no spin polarisation, and a state with opposite moments on two parts of the defect can be lower. A charged cell has a uniform background, and no correction, which would nearly cancel in a barrier.", "check_against_measurements": "The only measured barriers of interstitials in oxides were of H, Li and He in TiO₂, SnO₂ and In₂O₃. The methods agreed far better with each other than with those. The search can miss a lower form or path, which no later method would mend, and a measured barrier can include trapping or be along a harder direction.", "methods": [{"method": "r²SCAN", "program": "dft", "how": "Plane-wave PAW DFT, on the host's r²SCAN lattice, with the supercell fixed and all atoms free. Forms were relaxed from many starts and joined by climbing-image elastic bands, in r²SCAN at 420 eV, in 72 sites with one mean-value k-point. The search then went on from its low forms and hops in 270 sites with one mean-value k-point. In all it took 75 relaxations and 70 bands in r²SCAN. r²SCAN's barrier is from single points on the deciding structures, at 520 eV with 2×2×2 k-points. Those runs were made earlier, and aren't among the times below.", "known_error": "It missed 5 measured barriers in oxides by 0.42 eV on average (at worst 1.16 too low).", "barrier_eV": 0.7}, {"method": "HSE06", "program": "dft", "how": "r²SCAN's value, plus the change from r²SCAN to HSE06 in self-consistent single points, in 72 sites at 520 eV with one mean-value k-point.", "known_error": "It missed 5 measured barriers in oxides by 0.44 eV on average (at worst 1.17 too low).", "barrier_eV": 0.72}, {"method": "RPA+ on r²SCAN's orbitals", "program": "dft", "how": "r²SCAN's value, plus the change from r²SCAN to exact exchange with random-phase correlation and a local short-range correction, evaluated once on r²SCAN's orbitals. That is for the whole cell of 72 sites at 500 eV, without the cores' correlation, at the one k-point (½, ½, 0).", "known_error": "It missed 5 measured barriers in oxides by 0.47 eV on average (at worst 1.16 too low). Another k-point moved its change by up to 0.24 eV in a test with a small gap, and by 0.03 or less in four others.", "barrier_eV": 0.57, "each_run_with_its_scf": ["11.4 minutes on 32 vCPUs, with 18 GiB", "13.2 minutes on 32 vCPUs, with 18 GiB"]}, {"method": "RPA+ on HSE06's orbitals", "program": "dft", "how": "HSE06's value, plus the change from HSE06 to exact exchange with random-phase correlation and a local short-range correction, evaluated once on HSE06's orbitals. That is for the whole cell of 72 sites at 500 eV, without the cores' correlation, at the one k-point (½, ½, 0).", "known_error": "It missed 5 measured barriers in oxides by 0.47 eV on average (at worst 1.16 too low). Other k-points moved its change by up to 0.05 eV in five hops in Si and Ge.", "barrier_eV": 0.58, "each_run_with_its_scf": ["14.4 minutes on 32 vCPUs, with 23 GiB", "16.8 minutes on 32 vCPUs, with 23 GiB"]}, {"method": "CCSD(T) embedded in RPA+", "program": "dft", "how": "The value in RPA+ on HSE06's orbitals, plus the change when coupled cluster with singles, doubles and perturbative triples replaces it for a region around the defect, in the same cell and at the same k-point. It keeps about 8 to 11 virtual natural orbitals for each occupied one, with an MP2 correction for more. The rest of the crystal stays in RPA+.", "known_error": "It missed 5 measured barriers in oxides by 0.46 eV on average (at worst 1.13 too low). A larger region or more virtual orbitals moved it by up to 0.03 eV in five simple closed-shell hops.", "why_null": "It wasn't run, since a region of whole shells, with all the nearest neighbours of the atoms that change, would have over about 48 occupied orbitals, the limit that was set for these machines' memory.", "barrier_eV": null}], "structures": {"about": "r²SCAN's places in the smaller cell, in Å, of the atoms near the change, at the minimum and then at the saddle, where like atoms are paired by nearness. The saddle needn't lie beside the minimum, so the arrows needn't show a single hop, and an atom's periodic image may be nearer to the guest than the place that is shown.", "unit_cell_ang": [[4.597, 0.0, 0.0], [0.0, 4.597, 0.0], [0.0, 0.0, 2.953]], "supercell_ang": [[9.194, 0.0, 0.0], [0.0, 9.194, 0.0], [4.597, 4.597, 8.86]], "atoms": ["Au 0.00 0.00 0.00 → 1.25 -0.07 -0.29", "Ti -2.90 -0.22 0.42 → -1.31 -0.10 0.49", "O -2.40 1.52 0.45 → -2.54 1.29 0.47", "O -2.21 -0.98 -1.10 → -1.93 -0.99 -1.04", "O -2.12 -0.96 1.92 → -1.98 -0.96 1.99", "O -4.25 -1.56 0.46 → -4.12 -1.46 0.46", "O 0.26 -1.85 0.60 → 0.16 -1.74 0.51", "O -0.30 1.35 -1.40 → -0.38 1.05 -1.11", "O -0.02 0.88 2.11 → -0.18 0.82 1.89", "O 2.26 1.41 0.45 → 2.40 1.54 0.53", "O 2.62 -0.96 -1.01 → 2.90 -1.20 -1.09", "O -4.55 0.68 -0.91 → -4.73 0.81 -1.04", "O -4.55 0.68 1.83 → -4.67 0.78 1.99", "Ti 1.30 2.32 -1.06 → 1.25 2.46 -1.07", "Ti -1.01 -0.03 -2.47 → -1.06 -0.04 -2.49", "Ti 1.13 -2.34 -1.00 → 1.26 -2.64 -1.05", "Ti 3.38 -0.07 0.47 → 3.82 -0.06 0.49", "O 2.20 1.34 -2.45 → 2.18 1.35 -2.48", "O 0.30 -1.51 -2.53 → 0.35 -1.53 -2.49", "O 2.63 -0.97 1.94 → 2.71 -1.00 1.90", "Ti -3.34 -2.64 -1.07 → -3.34 -2.46 -1.04", "Ti -3.38 -2.59 2.01 → -3.34 -2.40 2.00", "Ti -0.96 -0.13 3.30 → -0.96 -0.01 3.38", "Ti -3.33 2.35 1.99 → -3.32 2.22 2.01", "Ti -3.39 2.40 -1.05 → -3.33 2.29 -1.05", "O -2.42 -3.32 0.46 → -2.40 -3.30 0.45", "O 0.37 3.11 0.47 → 0.37 3.11 0.46", "Ti 1.25 2.24 1.98 → 1.33 2.26 1.92", "Ti 3.69 -0.18 -2.47 → 3.60 -0.16 -2.48", "Ti 1.35 -2.50 1.98 → 1.22 -2.42 1.92"]}, "run_times": ["r²SCAN single point, in the DFT code, 2 runs (73 atoms): 10 to 11 s each on 16 vCPUs (AMD EPYC).", "HSE06 single point, in the DFT code, 2 runs (73 atoms): 32 to 34 s each on 16 vCPUs (AMD EPYC).", "RPA+ single point on r²SCAN's orbitals, in the DFT code, 2 runs (73 atoms): 687 to 796 s each on 32 vCPUs (AMD EPYC).", "RPA+ single point on HSE06's orbitals, in the DFT code, 2 runs (73 atoms): 863 to 1,009 s each on 32 vCPUs (AMD EPYC)."]}